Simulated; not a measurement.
{"formula": "Y2Se", "space_group": "P-3m1", "property": "relaxed structure and formation energy", "method": {"name": "r²SCAN+rVV10", "program": "dft"}, "notes": ["A learned potential took the relaxation's first steps, and DFT finished it. No distortion of lower symmetry was looked for, except any that an order of spins or orbitals brings, so the crystal may be unstable against one.", "The hull is built from a list of measured and predicted phases of these elements, in the same method. Most of those were relaxed by a learned potential and then loosely by DFT, which in a few left the potential's cell as it was.", "In our tests the cohesive energies of 22 transition metals missed by 0.4 eV per atom on average, and a compound carries its elements' errors in proportion.", "The states at the Fermi level are averaged over about 0.1 eV.", "The formation energy is relative to hcp Y (ferromagnetic in r²SCAN+rVV10, unlike the real metal; the moments lower that metal by about 40 meV per Y atom) and trigonal Se.", "r²SCAN+rVV10 can give a metal moments that are too large, or that the real one lacks, and can choose the wrong order."], "values": {"formation_energy_eV_per_atom": -1.363, "energy_above_hull_meV_per_atom": 0, "cohesive_energy_eV_per_atom": 5.16, "band_gap_eV": 0.0, "states_at_fermi_level_per_eV_per_atom": 0.56, "unenhanced_sommerfeld_coefficient_mJ_per_K2_per_mol_of_atoms": 1.31, "density_g_per_cm3": 5.13, "volume_Å3_per_atom": 27.7, "magnetic_order": "antiferromagnetic", "kind_of_order_is_decided_in_this_method": true, "net_moment_μB_per_formula_unit": 0.0, "dimensions_of_bonding": 3, "is_polar": false, "nearest_neighbours_Å": {"Y–Se": 2.88}, "neighbours": {"Y": "3 Se at 2.88 Å and 3 Y at 3.60 Å", "Se": "6 Y at 2.88 Å [SeY₆ octahedron, angles 84 to 96°]"}, "lowest_mixture_of_other_formulas": [{"formula": "YSe", "space_group": "Fm-3m", "share_of_atoms": 0.667, "formation_energy_eV_per_atom": -2.041, "structure_is_from": "the Materials Project"}, {"formula": "Y", "share_of_atoms": 0.333}], "energy_above_that_mixture_meV_per_atom": -2}, "structure": {"cell": {"a": 3.847, "c": 6.484}, "sites": [["Y", "2d", "1/3", "2/3", 0.2816], ["Se", "1a", 0, 0, 0]], "relaxed_in": "r²SCAN+rVV10", "before_relaxation": {"source": "a calculated one from the Alexandria database", "space_group": "P-3m1", "cell": {"a": 3.887, "c": 6.485}, "sites": [["Y", "2d", "1/3", "2/3", 0.2769], ["Se", "1a", 0, 0, 0]]}}, "notes_on_the_results": {"notes": ["Through its 3 Se, Y shares edges with 3 Y, and corners with 9 Y (Y–Se–Y 84 to 180°).", "Another structure of this formula, one from Alexandria in space group Cmcm, lies 16 meV per atom above the crystal."], "on_the_method": {"known_error": "On compounds with a large volume per atom in our tests, it missed measured formation enthalpies by 0.06 eV per atom and volumes by 1.7% on average. Its competing phases and elements may have used any of our builds. Put on one zero, their energies agreed within 0.13 meV per atom in nine of ten, but about one magnetic run in fifty ended in another state."}}, "run_times": {"relaxation_and_ground_state": ["The learned potential PET-MAD, first guess at the structure, which DFT may not use (3 atoms): 11 s on 4 vCPUs (AMD EPYC).", "r²SCAN+rVV10 single point, 6 runs: from 6 s (3 atoms, 600 k-points, light settings) to 14 s (6 atoms, 300 k-points, spin-polarised, light settings) on 4 vCPUs (AMD EPYC), summing to 66 s.", "r²SCAN+rVV10 single point, 5 runs (6 atoms, spin-polarised): from 11 s (300 k-points, light settings) to 16 s (1,445 k-points) on 16 vCPUs (AMD EPYC), summing to 61 s.", "r²SCAN+rVV10 relaxation (3 atoms, 450 k-points, spin-polarised, 7 steps): 24 s on 4 vCPUs (AMD EPYC).", "r²SCAN+rVV10 relaxation, 2 runs (spin-polarised): 9 s (6 atoms, 300 k-points, 5 steps) and 19 s (3 atoms, 2,890 k-points, 6 steps) on 16 vCPUs (AMD EPYC).", "r²SCAN+rVV10 single point with band energies (6 atoms, 1,445 k-points, bands at 178 k-points, spin-polarised): 24 s on 16 vCPUs (AMD EPYC).", "Together these used 37 vCPU-minutes."]}}